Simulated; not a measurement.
{"formula": "K2NaAg3(CN)6", "space_group": "P-31m", "property": "orbital make-up of the electronic states", "method": {"name": "r²SCAN, with Löwdin's projections of the states", "program": "our DFT code", "known_error": "In our tests on 61 crystals, our DFT code and VASP agreed within 0.05 eV on a centre and 1 point on a share nine times in ten, but another choice of orbitals often changes a share by 10 to 60% of itself, and typically moves a centre by 0.1 eV, or by 0.3 for an early metal's d and 0.7 for a metal's p."}, "notes": ["Our DFT code projects the states on free atoms' orbitals, made orthogonal by Löwdin's method, and our own script averages over energy, so counts and shares are approximate.", "A shell's centre is the mean energy of the middle 80% of its filled states, over all its element's atoms, and its marks are the means around their 10% and 90% points. Its count includes its share of the bonds, so a formally empty shell has one too.", "What a shell has below the lowest energy that is counted, as in the 2s bands of N, O and F, is left out, so its count can be short.", "Energies are from the valence-band top, and states are counted down to −12 eV, or −17 for K 3p. A shell may have gaps between its marks, so its centre is a mean and needn't be a level. Weight in a distant band can pull a mark far out, and the centre too.", "The shares of the highest filled and the lowest empty state are means over any states that are degenerate with them. Those within 0.3 eV can differ, since a flatter band nearby can outweigh that state.", "The remaining notes are on the crystal's structure and ground state.", "The gap in r²SCAN is typically 20 to 30% too narrow, by our tests."], "caution": "Some of these results are doubtful; see the notes after them.", "structure": {"cell": {"a": 6.883, "c": 8.684}, "sites": [["K", "2c", "1/3", "2/3", 0], ["Na", "1a", 0, 0, 0], ["Ag", "3g", 0.5, 0, 0.5], ["C", "6k", 0.3642, 0, 0.2908], ["N", "6k", 0.2942, 0, 0.169]], "relaxed_in": "r²SCAN", "starting_structure": "a measured one from the Crystallography Open Database"}, "values": {"filled_shells": {"K 3p": {"electrons_per_atom": 6.0, "centre_eV": -12.15, "lower_mark_eV": -12.2, "upper_mark_eV": -12.1}, "Ag 4d": {"electrons_per_atom": 9.7, "centre_eV": -2.75, "lower_mark_eV": -4.7, "upper_mark_eV": -1.6}, "C 2p": {"electrons_per_atom": 2.5, "centre_eV": -3.29, "lower_mark_eV": -6.1, "upper_mark_eV": -2.0}, "N 2p": {"electrons_per_atom": 3.6, "centre_eV": -3.09, "lower_mark_eV": -4.8, "upper_mark_eV": -2.0}}, "shares_within_0.3_eV_of_the_valence_band_top_percent": {"Ag 4d": 47, "C 2p": 13, "N 2p": 5, "the rest": 35}, "shares_within_0.3_eV_of_the_conduction_band_bottom_percent": {"N 2p": 27, "C 2p": 27, "Ag 4d": 1, "the rest": 45}, "shares_of_the_highest_filled_state_percent": {"Ag 4d": 48, "C 2p": 14, "N 2p": 5, "the rest": 34}, "shares_of_the_lowest_empty_state_percent": {"N 2p": 29, "C 2p": 26, "the rest": 45}}, "ground_state": {"method": "r²SCAN", "program": "our DFT code", "energy_above_hull_meV_per_atom": 208, "magnetic_order": "none"}, "notes_on_the_results": {"notes": ["The highest energy at which K 3p holds most of the states is −12.06 eV, and the next band begins 4.70 eV above that.", "The rest of the states lies in shells that aren't named, such as most elements' outer s, or in no orbital, as between the atoms. At the conduction-band bottom it is so large that the named shells are a poor description. Most metals' empty p shells aren't projected on, so their neighbours' counts and shares take in part of that weight."]}, "run_times": {"this_property": ["Our DFT code, r²SCAN single point with density of states (18 atoms, 75 k-points, 700-point k-mesh for the density of states): 15 s on 16 vCPUs (AMD EPYC)."]}}